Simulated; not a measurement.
{"formula": "C17H14N4S", "space_group": "P2_1", "property": "Bader charges", "method": {"name": "r²SCAN+rVV10, with Bader's analysis of the density", "program": "our DFT code", "known_error": "In our tests on over 100 crystals, our DFT code's and VASP's mean charges of an element differed by 0.01 e in the median, and by about 0.3 e at most, in perchlorates, where our DFT code's match a calculation with all the electrons."}, "notes": ["Sites are numbered by element in the order of the structure's list, and are given only where an element's atoms differ by 0.05 e or more.", "A Bader charge is not an oxidation state: in a salt it's usually smaller, and in an alloy it also counts how the atoms share the space.", "Our own script averages the atoms' charges, and gives any maximum of the density on a bond between two like atoms of a non-metal or metalloid to those atoms.", "The remaining notes are on the crystal's structure and ground state.", "In a crystal of molecules, the gap in r²SCAN+rVV10 was typically 35 to 45% narrower than by G₀W₀ in our tests."], "values": {"mean_charges_e": {"C": 0.15, "H": 0.13, "N": -1.07, "S": -0.03}, "charges_of_unlike_sites_e": {"C1": -0.05, "C2": -0.04, "C3": -0.05, "C4": -0.04, "C5": -0.04, "C6": -0.03, "C7": 0.55, "C8": -0.02, "C9": -0.04, "C10": -0.01, "C11": -0.05, "C12": 0.55, "C13": 0.77, "C14": 0.37, "C15": -0.04, "C16": 0.66, "C17": -0.01, "H1": 0.08, "H2": 0.08, "H3": 0.08, "H4": 0.06, "H5": 0.06, "H6": 0.07, "H7": 0.08, "H8": 0.09, "H9": 0.05, "H10": 0.51, "H11": 0.07, "H12": 0.46, "H13": 0.06, "H14": 0.09, "N1": -1.3, "N2": -1.31, "N3": -0.87, "N4": -0.79}, "mean_basin_volumes_Å3": {"C": 10.5, "H": 6.0, "N": 14.1, "S": 32.9}}, "structure": {"cell": {"a": 9.52, "b": 6.189, "c": 12.757, "beta": 108.46}, "sites": [["C", "2a", 0.0014, 0, 0.1598], ["C", "2a", 0.0416, 0.3383, 0.922], ["C", "2a", 0.0834, 0.6824, 0.8481], ["C", "2a", 0.0991, -0.0125, 0.5849], ["C", "2a", 0.1082, 0.1687, 0.6513], ["C", "2a", 0.1663, 0.3638, 0.0119], ["C", "2a", 0.1952, -0.0267, 0.5227], ["C", "2a", 0.2133, 0.7126, 0.9389], ["C", "2a", 0.2124, 0.3265, 0.6541], ["C", "2a", 0.2543, 0.5513, 0.0237], ["C", "2a", 0.3009, 0.9004, 0.949], ["C", "2a", 0.3075, 0.2965, 0.5912], ["C", "2a", 0.3706, 0.3957, 0.281], ["C", "2a", 0.3816, 0.5895, 0.1165], ["C", "2a", 0.4226, 0.9317, 0.0403], ["C", "2a", 0.4273, 0.443, 0.5935], ["C", "2a", 0.4628, 0.7751, 0.1243], ["H", "2a", 0.0252, 0.6935, 0.0866], ["H", "2a", 0.0182, 0.8617, 0.5805], ["H", "2a", 0.0345, 0.1869, 0.7004], ["H", "2a", 0.0492, 0.8088, 0.7863], ["H", "2a", 0.1028, 0.9795, 0.2284], ["H", "2a", 0.1972, 0.2399, 0.075], ["H", "2a", 0.1917, 0.8356, 0.469], ["H", "2a", 0.2214, 0.4705, 0.7043], ["H", "2a", 0.2684, 1.0219, 0.8844], ["H", "2a", 0.3738, 0.185, 0.4074], ["H", "2a", 0.4406, 0.299, 0.8045], ["H", "2a", 0.5116, 0.3245, 0.1971], ["H", "2a", 0.4884, 0.0771, 0.0482], ["H", "2a", 0.4903, 0.4068, 0.5377], ["N", "2a", 0.2968, 0.1231, 0.5252], ["N", "2a", 0.4308, 0.4289, 0.2002], ["N", "2a", 0.4224, 0.2223, 0.3474], ["N", "2a", 0.4625, 0.6037, 0.6609], ["S", "2a", 0.2404, 0.5526, 0.3047]], "relaxed_in": "r²SCAN+rVV10", "starting_structure": "a measured one from the Crystallography Open Database"}, "ground_state": {"method": "r²SCAN+rVV10", "program": "our DFT code", "energy_above_hull_meV_per_atom": 225, "magnetic_order": "none"}, "notes_on_the_results": {"notes": ["The remaining notes are on the crystal's structure and ground state.", "Its volume ends 6% smaller than in the measured structure from which it began. The calculation leaves out thermal and zero-point expansion."]}, "run_times": {"this_property": ["Our DFT code, r²SCAN+rVV10 single point with Bader charges (72 atoms, 60 k-points): 91 s on 16 vCPUs (Intel Xeon)."]}}